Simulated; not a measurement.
{"material": "amorphous SiO₂/largely crystalline HfO₂ with an oxide layer of 75% Ge and 25% Pa", "family": "dipole layers between amorphous silica and largely crystalline hafnia", "design": {"dopant": "Pa", "codopant": "Ge", "share": 75}, "added_cations_1e14_per_cm2": {"Ge": 5.44, "Pa": 1.81}, "method": "Learned potentials made this structure. NEP89 quenched the two films, and PET-MAD relaxed them, and then, with every mass set to 25 u, melted the middle of the stack at 5000 K, held it at 3200 K for 4.5 ps, cooled it to 1400 K in 9 ps and then to 100 K, and relaxed it. r²SCAN at 500 eV (PAW, Γ point, dipole correction) then relaxed it for up to 12 steps, towards 0.12 eV/Å. Atoms tagged 0 stayed where the potentials put them, and those tagged 2 moved as one body. The undoped stacks' and crystalline oxides' values were calculated beforehand in the DFT code, with the same PAW files. A threshold shift is the vacuum step of a blank, which is the same stack with a layer of HfO₂, less this stack's.", "check_against_measurements": "This method missed its check: for six elements, differences between mean shifts were 0.32 V off, where 0.25 was allowed and predicting no change gives 0.44. That supports a large change's direction, and not its size. The other quantities are unchecked. No measured shift was compared for Ge. No measured shift was compared for Pa.", "limits": "There is no silicon channel, gate metal or fixed charge, and the layer was put at the interface by hand. The potentials have no explicit long-range electrostatics. PET-MAD's energies favour large dipoles more than r²SCAN's do, so it probably exaggerates differences between layers. The slab's free faces can set its gap. The melt's height is fixed by an assumed volume for each oxide, which the added thickness mostly repeats.", "note": "This is one small glass. Its step scatters from glass to glass by 0.6 to 1.2 V, depending on the layer, so only the mean of many is a prediction. A state's shares are as the DFT code divides it among the atoms, and another division would give other shares.", "zero_of_the_shifts": "The blank only adds HfO₂ to HfO₂, which should shift nothing, yet its vacuum step lies 0.26 ± 0.05 V from that of the stack with no layer, for an unknown cause. So the zero of these shifts is unsure by about that much, and those from the blank were mostly more negative than the measured ones. This layer's mean shift is negative from the blank and positive from the stack with no layer, so the calculation doesn't show which way it moves a threshold.", "threshold_shift_of_all_cells_V": {"mean": -0.126, "standard_error": 0.066, "cells": 125, "mean_from_the_stack_with_no_layer": 0.135}, "r2SCAN": {"vacuum_step_hafnia_less_silica_eV": -2.147, "slab_gap_eV": 2.791, "highest_filled_state_shares": {"Si": 0.0, "O": 0.94, "Hf": 0.05, "Ge": 0.01, "Pa": 0.0}, "lowest_empty_state_shares": {"Si": 0.0, "O": 0.1, "Hf": 0.01, "Ge": 0.0, "Pa": 0.88}, "threshold_shift_V": 0.172, "largest_force_left_eV_per_angstrom": 0.077, "dopants": {"Ge": {"effective_coordination_number": 4.12, "oxygen_bond_angstrom": 1.774, "share_of_its_oxygens_on_Si": 0.3, "share_of_its_oxygens_on_Hf": 0.35}, "Pa": {"effective_coordination_number": 5.15, "oxygen_bond_angstrom": 2.19, "share_of_its_oxygens_on_Si": 0.2, "share_of_its_oxygens_on_Hf": 0.6}}, "Si_O_Si_bridges": 43, "oxygens_on_one_Si": 10, "O_O_bonds": 0}, "structure_from_the_learned_potentials": {"cell_angstrom": [10.5, 10.5, 29.0], "elements": "Si Si O O O Si O Si Si O O Si O O Si O O O O O O Si O O Si Si Si Si O O O Si O O O O Si O Si O O O O O Si O O O Si O O Si O Si O O Si O O O Si O Si O O O O O Si O Si O O O O Hf O Hf O Hf O O Hf O Hf Hf O O Hf O O O Hf O Hf O Hf O O O Hf O Hf O Hf Hf O Hf O O O O O O O O O O O O Hf O O O O Hf Hf O O Hf O O O Hf Hf Hf O Hf O O Hf O O O O O Ge O Ge Ge O Pa O O O O O Pa O Ge Ge O O O O O O O Ge", "tags": "0110110001000111101101101011110110011101111111001001001110100000110001002121111122221222211212122111112211122121112121212212121212222122211122111111111111111111111111111", "positions_angstrom": [[5.265, 9.789, 6.065], [7.597, 5.734, 9.149], [1.087, 6.321, 13.162], [4.364, 3.748, 6.47], [8.6, 5.044, 10.237], [0.56, 4.842, 12.768], [2.082, 4.79, 7.12], [4.171, 7.804, 8.078], [0.012, 1.104, 6.792], [3.954, 9.988, 11.694], [4.382, 6.175, 7.798], [0.307, 8.926, 5.8], [2.952, 1.602, 7.275], [6.002, 2.659, 13.266], [9.282, 9.056, 10.939], [8.212, 1.659, 12.288], [1.682, 8.761, 13.893], [5.263, 8.869, 7.442], [9.844, 2.666, 10.509], [7.217, 5.254, 15.024], [6.665, 4.502, 8.591], [3.994, 8.428, 11.23], [1.8, 2.938, 9.0], [0.81, 10.486, 5.904], [8.666, 1.599, 10.759], [8.231, 9.89, 6.037], [1.294, 7.854, 12.621], [6.862, 7.452, 11.601], [1.43, 3.647, 13.43], [1.658, 0.973, 12.142], [0.596, 0.721, 8.29], [4.91, 3.319, 12.274], [9.53, 4.66, 13.31], [3.448, 6.298, 5.429], [4.139, 8.991, 5.139], [7.795, 8.784, 11.527], [3.093, 0.827, 11.382], [3.902, 2.178, 11.703], [2.056, 1.378, 8.608], [2.568, 7.775, 11.629], [9.446, 8.187, 9.59], [9.071, 4.919, 16.91], [6.796, 6.775, 10.111], [4.276, 4.511, 13.184], [9.983, 4.228, 10.139], [1.582, 5.136, 16.256], [1.498, 8.148, 5.009], [10.365, 4.466, 8.597], [7.24, 1.697, 13.555], [6.758, 9.815, 5.379], [2.825, 8.132, 7.22], [6.259, 3.17, 9.466], [8.307, 6.558, 7.89], [2.994, 7.885, 5.612], [4.103, 8.152, 9.634], [2.798, 0.622, 9.792], [2.597, 8.489, 15.205], [8.932, 0.849, 6.429], [9.292, 0.124, 10.536], [9.318, 9.075, 5.111], [3.603, 5.219, 6.69], [0.397, 2.699, 6.682], [4.455, 2.186, 7.076], [5.073, 0.924, 6.24], [5.645, 3.755, 10.864], [0.583, 4.82, 11.152], [5.297, 2.321, 8.476], [10.45, 8.149, 7.219], [1.056, 3.74, 7.79], [5.312, 7.797, 11.951], [9.045, 8.014, 8.048], [8.076, 9.159, 7.47], [2.036, 5.673, 23.931], [3.498, 7.112, 14.913], [9.031, 5.673, 23.928], [9.037, 8.479, 18.683], [8.082, 2.259, 14.836], [3.704, 5.911, 19.806], [7.068, 4.553, 18.239], [7.228, 0.602, 19.846], [9.025, 2.863, 23.987], [2.03, 0.422, 23.937], [0.282, 1.714, 23.565], [0.286, 0.461, 21.981], [8.909, 3.267, 18.411], [9.038, 9.552, 22.468], [9.036, 0.424, 23.939], [0.282, 3.187, 22.179], [3.784, 6.962, 23.563], [6.379, 8.555, 15.918], [5.5, 9.85, 20.278], [5.533, 8.112, 23.99], [7.284, 5.927, 19.89], [5.529, 0.422, 23.924], [1.992, 8.474, 18.424], [7.291, 0.455, 21.981], [2.034, 4.3, 22.46], [9.215, 1.771, 19.827], [3.633, 9.728, 18.276], [2.076, 4.604, 20.36], [5.486, 3.168, 18.793], [5.704, 0.619, 16.522], [9.029, 4.298, 22.461], [7.269, 5.709, 21.981], [0.298, 5.713, 19.868], [3.817, 0.541, 19.857], [0.214, 9.636, 18.424], [5.526, 4.302, 22.464], [2.036, 2.865, 23.988], [8.912, 4.54, 20.239], [2.034, 8.115, 23.989], [2.059, 9.783, 20.322], [3.538, 9.732, 15.571], [5.552, 4.587, 20.328], [7.288, 8.433, 22.178], [0.345, 4.113, 18.597], [5.529, 5.67, 23.942], [8.995, 9.77, 20.341], [3.771, 0.453, 21.976], [1.648, 8.187, 16.472], [5.534, 9.544, 22.46], [5.526, 2.863, 23.988], [9.019, 7.087, 20.115], [3.784, 8.429, 22.17], [0.033, 6.91, 18.022], [3.778, 1.713, 23.557], [2.131, 3.188, 18.256], [3.78, 3.177, 22.162], [5.516, 1.836, 20.28], [7.283, 6.962, 23.565], [0.286, 8.433, 22.168], [0.288, 5.71, 21.976], [7.276, 3.183, 22.169], [0.299, 0.544, 19.916], [0.286, 6.966, 23.559], [2.035, 9.551, 22.462], [3.788, 5.706, 21.979], [3.744, 1.175, 16.126], [7.634, 7.021, 17.914], [10.463, 8.509, 11.929], [7.279, 1.716, 23.559], [9.038, 8.113, 23.991], [3.613, 7.167, 18.105], [2.007, 1.97, 16.782], [5.594, 7.072, 19.703], [6.73, 0.189, 13.91], [0.04, 5.939, 16.469], [7.441, 2.086, 9.801], [6.857, 10.213, 15.593], [1.562, 1.884, 13.651], [3.774, 4.459, 18.394], [3.917, 5.114, 15.293], [7.585, 6.568, 12.749], [1.891, 7.053, 19.898], [7.178, 2.074, 18.398], [3.129, 1.709, 14.332], [9.606, 6.782, 15.158], [5.459, 8.298, 17.813], [8.597, 10.302, 15.983], [8.522, 5.876, 14.037], [7.286, 5.636, 16.748], [9.786, 2.102, 17.084], [4.024, 1.874, 18.265], [4.51, 3.381, 16.01], [7.317, 9.561, 18.431], [5.522, 6.09, 16.692], [1.875, 1.786, 19.698], [0.19, 1.164, 14.458], [9.391, 1.348, 15.596]]}, "structure_after_r2SCAN": {"cell_angstrom": [10.5, 10.5, 29.0], "elements": "Si Si O O O Si O Si Si O O Si O O Si O O O O O O Si O O Si Si Si Si O O O Si O O O O Si O Si O O O O O Si O O O Si O O Si O Si O O Si O O O Si O Si O O O O O Si O Si O O O O Hf O Hf O Hf O O Hf O Hf Hf O O Hf O O O Hf O Hf O Hf O O O Hf O Hf O Hf Hf O Hf O O O O O O O O O O O O Hf O O O O Hf Hf O O Hf O O O Hf Hf Hf O Hf O O Hf O O O O O Ge O Ge Ge O Pa O O O O O Pa O Ge Ge O O O O O O O Ge", "tags": "0110110001000111101101101011110110011101111111001001001110100000110001002121111122221222211212122111112211122121112121212212121212222122211122111111111111111111111111111", "positions_angstrom": [[5.265, 9.789, 6.065], [7.58, 5.745, 9.133], [0.9, 6.261, 13.174], [4.364, 3.748, 6.47], [8.587, 5.077, 10.234], [0.411, 4.767, 12.774], [2.082, 4.79, 7.12], [4.171, 7.804, 8.078], [0.012, 1.104, 6.792], [3.734, 9.901, 11.755], [4.382, 6.175, 7.798], [0.307, 8.926, 5.8], [2.952, 1.602, 7.275], [5.974, 2.604, 13.203], [9.186, 9.042, 10.927], [8.241, 1.637, 12.334], [1.578, 8.696, 13.817], [5.263, 8.869, 7.442], [9.779, 2.649, 10.464], [6.958, 5.115, 14.884], [6.665, 4.502, 8.591], [3.854, 8.371, 11.22], [1.802, 2.937, 9.002], [0.81, 10.486, 5.904], [8.612, 1.588, 10.774], [8.231, 9.89, 6.037], [1.164, 7.768, 12.569], [6.744, 7.448, 11.541], [1.249, 3.574, 13.507], [1.497, 1.011, 12.037], [0.596, 0.721, 8.29], [4.835, 3.246, 12.248], [9.355, 4.566, 13.235], [3.448, 6.298, 5.429], [4.139, 8.991, 5.139], [7.692, 8.766, 11.496], [2.977, 0.783, 11.376], [3.866, 2.085, 11.678], [2.056, 1.378, 8.608], [2.45, 7.638, 11.591], [9.408, 8.173, 9.594], [8.731, 4.657, 16.808], [6.722, 6.776, 10.056], [4.125, 4.361, 13.216], [9.942, 4.212, 10.119], [1.242, 4.906, 16.239], [1.498, 8.148, 5.009], [10.365, 4.466, 8.597], [7.184, 1.62, 13.532], [6.758, 9.815, 5.379], [2.825, 8.132, 7.22], [6.211, 3.193, 9.48], [8.307, 6.558, 7.89], [2.994, 7.885, 5.612], [4.024, 8.168, 9.626], [2.784, 0.59, 9.776], [2.371, 8.339, 15.172], [8.932, 0.849, 6.429], [9.204, 0.106, 10.522], [9.318, 9.075, 5.111], [3.603, 5.219, 6.69], [0.397, 2.699, 6.682], [4.455, 2.186, 7.076], [5.073, 0.924, 6.24], [5.531, 3.778, 10.853], [0.54, 4.745, 11.171], [5.297, 2.321, 8.476], [10.45, 8.149, 7.219], [1.056, 3.74, 7.79], [5.199, 7.77, 11.917], [9.045, 8.014, 8.048], [8.076, 9.159, 7.47], [1.615, 5.406, 23.786], [3.205, 6.908, 14.944], [8.611, 5.406, 23.783], [8.635, 8.244, 18.546], [7.969, 2.11, 14.886], [3.31, 5.64, 19.663], [6.686, 4.304, 18.074], [6.814, 0.35, 19.715], [8.604, 2.596, 23.842], [1.61, 0.155, 23.792], [-0.138, 1.447, 23.42], [-0.134, 0.194, 21.836], [8.53, 3.006, 18.327], [8.618, 9.285, 22.323], [8.616, 0.157, 23.794], [-0.139, 2.92, 22.034], [3.363, 6.695, 23.418], [6.074, 8.452, 15.838], [5.09, 9.588, 20.152], [5.112, 7.845, 23.845], [6.891, 5.669, 19.752], [5.108, 0.155, 23.779], [1.616, 8.237, 18.346], [6.871, 0.188, 21.836], [1.614, 4.033, 22.315], [8.782, 1.528, 19.77], [3.294, 9.44, 18.194], [1.689, 4.342, 20.225], [5.085, 2.919, 18.58], [5.509, 0.576, 16.31], [8.608, 4.031, 22.316], [6.849, 5.442, 21.836], [-0.085, 5.484, 19.748], [3.41, 0.295, 19.712], [-0.184, 9.372, 18.314], [5.106, 4.035, 22.319], [1.615, 2.598, 23.843], [8.487, 4.27, 20.096], [1.613, 7.848, 23.844], [1.645, 9.538, 20.184], [3.374, 9.531, 15.575], [5.141, 4.309, 20.162], [6.867, 8.166, 22.033], [-0.054, 3.892, 18.506], [5.108, 5.403, 23.797], [8.582, 9.512, 20.202], [3.351, 0.186, 21.831], [1.338, 8.1, 16.378], [5.114, 9.277, 22.315], [5.106, 2.596, 23.843], [8.614, 6.828, 19.978], [3.364, 8.162, 22.026], [-0.314, 6.694, 17.917], [3.358, 1.446, 23.412], [1.703, 2.965, 18.044], [3.36, 2.91, 22.018], [5.087, 1.584, 20.088], [6.862, 6.695, 23.42], [-0.134, 8.166, 22.023], [-0.133, 5.443, 21.831], [6.856, 2.916, 22.024], [-0.128, 0.309, 19.763], [-0.134, 6.699, 23.414], [1.615, 9.284, 22.317], [3.367, 5.439, 21.834], [3.553, 1.031, 15.968], [7.267, 6.789, 17.768], [10.348, 8.47, 11.922], [6.858, 1.449, 23.414], [8.618, 7.846, 23.846], [3.225, 6.911, 17.99], [1.768, 1.954, 16.431], [5.213, 6.802, 19.527], [6.655, 0.096, 13.802], [-0.307, 5.689, 16.406], [7.353, 2.098, 9.887], [6.652, 10.074, 15.477], [1.368, 1.79, 13.612], [3.354, 4.209, 18.227], [3.593, 4.895, 15.279], [7.428, 6.527, 12.683], [1.509, 6.793, 19.806], [6.811, 1.832, 18.281], [2.986, 1.526, 14.166], [9.332, 6.612, 15.129], [5.065, 8.044, 17.654], [8.384, 10.095, 15.937], [8.296, 5.749, 13.946], [6.968, 5.402, 16.616], [9.616, 1.768, 17.161], [3.616, 1.606, 18.086], [4.374, 3.214, 15.993], [6.902, 9.317, 18.311], [5.201, 5.899, 16.566], [1.452, 1.502, 19.445], [0.03, 0.981, 14.412], [9.254, 1.119, 15.595]]}, "run_times": ["melt and quench of 2 cells with the learned potential PET-MAD, 64 runs (169 atoms): 3,075 to 6,263 s each on 4 vCPUs (AMD EPYC, Intel Xeon).", "r²SCAN relaxation, 128 runs (169 atoms): 196 to 2,552 s each on 16 vCPUs (AMD EPYC, Intel Xeon).", "HSE06 single point, 4 runs (169 atoms): 433 to 587 s each on 16 vCPUs (AMD EPYC)."]}